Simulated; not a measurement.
{"material": "amorphous Mg₀.₆Hf₀.₄O₁.₄ on 4H-SiC", "family": "amorphous insulators on GaN and silicon carbide", "design": {"channel": "4H-SiC", "host": "Mg", "guest": "Hf", "share": 0.4, "nitrogen": 0}, "what": "one periodic stack of amorphous Mg₀.₆Hf₀.₄O₁.₄ and 4H-SiC(0001), with two interfaces", "formula": "Hf18Mg27C120H24O75Si120", "method": "Quenched from the melt with the learned potential PET-MAD, and partly relaxed in r²SCAN with the channel's inner planes held. The barriers use this stack's line-up, HSE06 edges for the channel, and dielectric-dependent PBE0 edges for the vibrating glass. The channel is two mirrored halves, whose backs are capped with hydrogen and face each other across a gap.", "check_against_measurements": {"summary": "Barriers for holes were compared with 18 photoemission values from three groups, mostly of simple oxides on GaN. A change of insulator within one group's values was 0.63 eV off, against 1.03 eV for predicting no change, but among the metal oxides alone it was hardly better than predicting no change. Barriers for electrons failed the same check (1.6 eV off, no better than no change), and oxynitrides, the interface's own dipole and the other properties are unchecked.", "properties": {"barrier for holes": {"bar": "missed, with an error in a change of 0.63 eV, where 0.5 was allowed and predicting no change gives 1.03", "least_change_taken_as_resolved": "0.65 eV"}}, "failed": {"barrier for electrons": "an error in a change of 1.63 eV, against a bar of 0.50 and 1.60 for predicting no change"}}, "caveats": ["The hybrid's gaps of these glasses can miss those of real films by about 2 eV either way. Silica's is 9.9 eV against a measured 8.9 (Afanas'ev and Stesmans, 2000), and MgO's barriers on GaN are 2.3 eV for holes and 0.1 for electrons, against a measured 1.2 and 2.8 (Supardan and colleagues, 2019)."], "why_null": "On GaN, this method put the conduction edge about 3 eV too low for MgO, and 1.5 eV too high for an oxide of Al and Ti, so it gives no barrier for electrons for insulators like those.", "caution": "Some of these results are doubtful; see the notes after them.", "quench_ps": 13.8, "barriers_ev": {"electrons": null, "holes": 3.037}, "r2scan_gap_at_one_k_point_ev": 2.344, "largest_force_left_ev_angstrom": 0.116, "structure_from_learned_potential": {"lattice_angstrom": [[9.228, 5.328, 0.0], [-9.228, 5.328, 0.0], [0.0, 0.0, 45.943]], "sites_fractional": [["Si", 0.0001, 0.5054, 0.5954], ["Si", 0.1712, 0.8375, 0.5974], ["Si", 0.0073, 0.0085, 0.5978], ["Si", 0.1722, 0.3413, 0.5965], ["Si", 0.3401, 0.6747, 0.5964], ["Si", 0.339, 0.1708, 0.5967], ["Si", 0.5058, 0.5069, 0.5975], ["Si", 0.6708, 0.837, 0.5977], ["Si", 0.5067, 0.0062, 0.5964], ["Si", 0.6705, 0.3388, 0.5955], ["Si", 0.8369, 0.6744, 0.5966], ["Si", 0.8394, 0.1733, 0.5962], ["C", 0.17, 0.6709, 0.5829], ["C", 0.338, 0.0039, 0.5833], ["C", 0.1727, 0.1735, 0.5834], ["C", 0.3387, 0.5062, 0.5831], ["C", 0.5058, 0.8399, 0.5829], ["C", 0.5032, 0.3377, 0.5831], ["C", 0.6705, 0.6716, 0.5828], ["C", 0.8383, 0.0047, 0.5839], ["C", 0.6712, 0.1722, 0.5825], ["C", 0.8346, 0.5059, 0.5825], ["C", 0.0047, 0.8396, 0.5835], ["C", 0.0047, 0.3394, 0.5826], ["Si", 0.1673, 0.6675, 0.5418], ["Si", 0.3339, 0.0004, 0.5419], ["Si", 0.1675, 0.1677, 0.542], ["Si", 0.3343, 0.501, 0.5419], ["Si", 0.501, 0.8344, 0.5418], ["Si", 0.5002, 0.334, 0.5418], ["Si", 0.6672, 0.6675, 0.5419], ["Si", 0.8341, 0.0004, 0.5423], ["Si", 0.6671, 0.1673, 0.5415], ["Si", 0.8333, 0.5011, 0.5415], ["Si", 0.0006, 0.8345, 0.5421], ["Si", 0.001, 0.3343, 0.5416], ["C", 0.1667, 0.5, 0.5281], ["C", 0.3333, 0.8333, 0.5281], ["C", 0.1667, 1.0, 0.5281], ["C", 0.3333, 0.3333, 0.5281], ["C", 0.5, 0.6667, 0.5281], ["C", 0.5, 0.1667, 0.5281], ["C", 0.6667, 0.5, 0.5281], ["C", 0.8333, 0.8333, 0.5281], ["C", 0.6667, 1.0, 0.5281], ["C", 0.8333, 0.3333, 0.5281], ["C", 0.0, 0.6667, 0.5281], ["C", 0.0, 0.1667, 0.5281], ["Si", 0.1667, 0.5, 0.4869], ["Si", 0.3333, 0.8333, 0.4869], ["Si", 0.1667, 1.0, 0.4869], ["Si", 0.3333, 0.3333, 0.4869], ["Si", 0.5, 0.6667, 0.4869], ["Si", 0.5, 0.1667, 0.4869], ["Si", 0.6667, 0.5, 0.4869], ["Si", 0.8333, 0.8333, 0.4869], ["Si", 0.6667, 1.0, 0.4869], ["Si", 0.8333, 0.3333, 0.4869], ["Si", 0.0, 0.6667, 0.4869], ["Si", 0.0, 0.1667, 0.4869], ["C", 0.1667, 0.6667, 0.4731], ["C", 0.3333, 0.0, 0.4731], ["C", 0.1667, 0.1667, 0.4731], ["C", 0.3333, 0.5, 0.4731], ["C", 0.5, 0.8333, 0.4731], ["C", 0.5, 0.3333, 0.4731], ["C", 0.6667, 0.6667, 0.4731], ["C", 0.8333, 0.0, 0.4731], ["C", 0.6667, 0.1667, 0.4731], ["C", 0.8333, 0.5, 0.4731], ["C", 0.0, 0.8333, 0.4731], ["C", 0.0, 0.3333, 0.4731], ["Si", 0.1667, 0.6667, 0.4321], ["Si", 0.3333, 0.0, 0.4321], ["Si", 0.1667, 0.1667, 0.4321], ["Si", 0.3333, 0.5, 0.4321], ["Si", 0.5, 0.8333, 0.4321], ["Si", 0.5, 0.3333, 0.4321], ["Si", 0.6667, 0.6667, 0.4321], ["Si", 0.8333, 0.0, 0.4321], ["Si", 0.6667, 0.1667, 0.4321], ["Si", 0.8333, 0.5, 0.4321], ["Si", 0.0, 0.8333, 0.4321], ["Si", 0.0, 0.3333, 0.4321], ["C", 1.0, 0.5, 0.4185], ["C", 0.1667, 0.8333, 0.4185], ["C", 0.0, 0.0, 0.4185], ["C", 0.1667, 0.3333, 0.4185], ["C", 0.3333, 0.6667, 0.4185], ["C", 0.3333, 0.1667, 0.4185], ["C", 0.5, 0.5, 0.4185], ["C", 0.6667, 0.8333, 0.4185], ["C", 0.5, 1.0, 0.4185], ["C", 0.6667, 0.3333, 0.4185], ["C", 0.8333, 0.6667, 0.4185], ["C", 0.8333, 0.1667, 0.4185], ["Si", 1.0, 0.5, 0.3773], ["Si", 0.1667, 0.8333, 0.3773], ["Si", 0.0, 0.0, 0.3773], ["Si", 0.1667, 0.3333, 0.3773], ["Si", 0.3333, 0.6667, 0.3773], ["Si", 0.3333, 0.1667, 0.3773], ["Si", 0.5, 0.5, 0.3773], ["Si", 0.6667, 0.8333, 0.3773], ["Si", 0.5, 1.0, 0.3773], ["Si", 0.6667, 0.3333, 0.3773], ["Si", 0.8333, 0.6667, 0.3773], ["Si", 0.8333, 0.1667, 0.3773], ["C", 0.1667, 0.6667, 0.3635], ["C", 0.3333, 0.0, 0.3635], ["C", 0.1667, 0.1667, 0.3635], ["C", 0.3333, 0.5, 0.3635], ["C", 0.5, 0.8333, 0.3635], ["C", 0.5, 0.3333, 0.3635], ["C", 0.6667, 0.6667, 0.3635], ["C", 0.8333, 0.0, 0.3635], ["C", 0.6667, 0.1667, 0.3635], ["C", 0.8333, 0.5, 0.3635], ["C", 0.0, 0.8333, 0.3635], ["C", 0.0, 0.3333, 0.3635], ["H", 0.1667, 0.6667, 0.3402], ["H", 0.3333, 0.0, 0.3402], ["H", 0.1667, 0.1667, 0.3402], ["H", 0.3333, 0.5, 0.3402], ["H", 0.5, 0.8333, 0.3402], ["H", 0.5, 0.3333, 0.3402], ["H", 0.6667, 0.6667, 0.3402], ["H", 0.8333, 0.0, 0.3402], ["H", 0.6667, 0.1667, 0.3402], ["H", 0.8333, 0.5, 0.3402], ["H", 0.0, 0.8333, 0.3402], ["H", 0.0, 0.3333, 0.3402], ["Si", 0.9946, 0.498, 0.0017], ["Si", 0.1641, 0.8326, 0.9987], ["Si", 0.9992, 0.9979, 0.0001], ["Si", 0.1614, 0.3371, 0.0004], ["Si", 0.3287, 0.6666, 0.0], ["Si", 0.3324, 0.1684, 0.9992], ["Si", 0.4958, 0.4992, 0.9994], ["Si", 0.6674, 0.8338, 0.9994], ["Si", 0.4996, 0.9997, 0.9993], ["Si", 0.6628, 0.3311, 0.002], ["Si", 0.8278, 0.6615, 0.9997], ["Si", 0.8332, 0.163, 0.9985], ["C", 0.1632, 0.6664, 0.0138], ["C", 0.3316, 0.0009, 0.013], ["C", 0.1654, 0.1687, 0.0128], ["C", 0.3311, 0.501, 0.0135], ["C", 0.4986, 0.8321, 0.0128], ["C", 0.496, 0.3335, 0.0138], ["C", 0.663, 0.665, 0.0132], ["C", 0.8329, 0.9985, 0.0136], ["C", 0.667, 0.1645, 0.0134], ["C", 0.8298, 0.4986, 0.0147], ["C", 0.9968, 0.83, 0.013], ["C", 0.9949, 0.3313, 0.0141], ["Si", 0.1663, 0.6671, 0.0548], ["Si", 0.333, 0.0003, 0.0543], ["Si", 0.1667, 0.1671, 0.0545], ["Si", 0.3333, 0.5004, 0.0547], ["Si", 0.4998, 0.8331, 0.0544], ["Si", 0.4988, 0.3333, 0.0549], ["Si", 0.666, 0.6664, 0.0545], ["Si", 0.8332, 0.9997, 0.0546], ["Si", 0.667, 0.1659, 0.0546], ["Si", 0.8329, 0.5001, 0.0553], ["Si", 0.9995, 0.8326, 0.0544], ["Si", 0.9988, 0.3325, 0.055], ["C", 0.1667, 0.5, 0.0684], ["C", 0.3333, 0.8333, 0.0684], ["C", 0.1667, 1.0, 0.0684], ["C", 0.3333, 0.3333, 0.0684], ["C", 0.5, 0.6667, 0.0684], ["C", 0.5, 0.1667, 0.0684], ["C", 0.6667, 0.5, 0.0684], ["C", 0.8333, 0.8333, 0.0684], ["C", 0.6667, 1.0, 0.0684], ["C", 0.8333, 0.3333, 0.0684], ["C", 0.0, 0.6667, 0.0684], ["C", 0.0, 0.1667, 0.0684], ["Si", 0.1667, 0.5, 0.1096], ["Si", 0.3333, 0.8333, 0.1096], ["Si", 0.1667, 1.0, 0.1096], ["Si", 0.3333, 0.3333, 0.1096], ["Si", 0.5, 0.6667, 0.1096], ["Si", 0.5, 0.1667, 0.1096], ["Si", 0.6667, 0.5, 0.1096], ["Si", 0.8333, 0.8333, 0.1096], ["Si", 0.6667, 1.0, 0.1096], ["Si", 0.8333, 0.3333, 0.1096], ["Si", 0.0, 0.6667, 0.1096], ["Si", 0.0, 0.1667, 0.1096], ["C", 0.1667, 0.6667, 0.1233], ["C", 0.3333, 0.0, 0.1233], ["C", 0.1667, 0.1667, 0.1233], ["C", 0.3333, 0.5, 0.1233], ["C", 0.5, 0.8333, 0.1233], ["C", 0.5, 0.3333, 0.1233], ["C", 0.6667, 0.6667, 0.1233], ["C", 0.8333, 0.0, 0.1233], ["C", 0.6667, 0.1667, 0.1233], ["C", 0.8333, 0.5, 0.1233], ["C", 0.0, 0.8333, 0.1233], ["C", 0.0, 0.3333, 0.1233], ["Si", 0.1667, 0.6667, 0.1644], ["Si", 0.3333, 0.0, 0.1644], ["Si", 0.1667, 0.1667, 0.1644], ["Si", 0.3333, 0.5, 0.1644], ["Si", 0.5, 0.8333, 0.1644], ["Si", 0.5, 0.3333, 0.1644], ["Si", 0.6667, 0.6667, 0.1644], ["Si", 0.8333, 0.0, 0.1644], ["Si", 0.6667, 0.1667, 0.1644], ["Si", 0.8333, 0.5, 0.1644], ["Si", 0.0, 0.8333, 0.1644], ["Si", 0.0, 0.3333, 0.1644], ["C", 1.0, 0.5, 0.178], ["C", 0.1667, 0.8333, 0.178], ["C", 0.0, 0.0, 0.178], ["C", 0.1667, 0.3333, 0.178], ["C", 0.3333, 0.6667, 0.178], ["C", 0.3333, 0.1667, 0.178], ["C", 0.5, 0.5, 0.178], ["C", 0.6667, 0.8333, 0.178], ["C", 0.5, 1.0, 0.178], ["C", 0.6667, 0.3333, 0.178], ["C", 0.8333, 0.6667, 0.178], ["C", 0.8333, 0.1667, 0.178], ["Si", 1.0, 0.5, 0.2192], ["Si", 0.1667, 0.8333, 0.2192], ["Si", 0.0, 0.0, 0.2192], ["Si", 0.1667, 0.3333, 0.2192], ["Si", 0.3333, 0.6667, 0.2192], ["Si", 0.3333, 0.1667, 0.2192], ["Si", 0.5, 0.5, 0.2192], ["Si", 0.6667, 0.8333, 0.2192], ["Si", 0.5, 1.0, 0.2192], ["Si", 0.6667, 0.3333, 0.2192], ["Si", 0.8333, 0.6667, 0.2192], ["Si", 0.8333, 0.1667, 0.2192], ["C", 0.1667, 0.6667, 0.2329], ["C", 0.3333, 0.0, 0.2329], ["C", 0.1667, 0.1667, 0.2329], ["C", 0.3333, 0.5, 0.2329], ["C", 0.5, 0.8333, 0.2329], ["C", 0.5, 0.3333, 0.2329], ["C", 0.6667, 0.6667, 0.2329], ["C", 0.8333, 0.0, 0.2329], ["C", 0.6667, 0.1667, 0.2329], ["C", 0.8333, 0.5, 0.2329], ["C", 0.0, 0.8333, 0.2329], ["C", 0.0, 0.3333, 0.2329], ["H", 0.1667, 0.6667, 0.2562], ["H", 0.3333, 0.0, 0.2562], ["H", 0.1667, 0.1667, 0.2562], ["H", 0.3333, 0.5, 0.2562], ["H", 0.5, 0.8333, 0.2562], ["H", 0.5, 0.3333, 0.2562], ["H", 0.6667, 0.6667, 0.2562], ["H", 0.8333, 0.0, 0.2562], ["H", 0.6667, 0.1667, 0.2562], ["H", 0.8333, 0.5, 0.2562], ["H", 0.0, 0.8333, 0.2562], ["H", 0.0, 0.3333, 0.2562], ["Mg", 0.1328, 0.2027, 0.7423], ["Hf", 0.1506, 0.52, 0.9362], ["O", 0.7866, 0.3299, 0.8522], ["O", 0.007, 0.2046, 0.7082], ["O", 0.5176, 0.5082, 0.6328], ["O", 0.9649, 0.9715, 0.7393], ["Mg", 0.5551, 0.6496, 0.8111], ["O", 0.6805, 0.8342, 0.9635], ["O", 0.748, 0.1648, 0.7996], ["O", 0.8183, 0.9728, 0.788], ["O", 0.9811, 0.4971, 0.9116], ["O", 0.3122, 0.3639, 0.8594], ["Mg", 0.5043, 0.3589, 0.7765], ["Mg", 0.5079, 0.1577, 0.9406], ["Mg", 0.2966, 0.3245, 0.9425], ["O", 0.3375, 0.9986, 0.9162], ["O", 0.0098, 0.9981, 0.9644], ["O", 0.1201, 0.4484, 0.8647], ["Hf", 0.1876, 0.7534, 0.6986], ["Hf", 0.0943, 0.2556, 0.8796], ["O", 0.1601, 0.358, 0.9649], ["Hf", 0.7801, 0.4918, 0.7163], ["O", 0.6748, 0.3412, 0.6322], ["Mg", 0.8297, 0.7187, 0.8863], ["O", 0.0834, 0.8658, 0.7893], ["O", 0.5971, 0.382, 0.7384], ["Hf", 0.8044, 0.4542, 0.9361], ["Mg", 0.9975, 0.3808, 0.7069], ["Hf", 0.8848, 0.8372, 0.7765], ["O", 0.7499, 0.6873, 0.8052], ["Mg", 0.1882, 0.195, 0.6521], ["O", 0.2199, 0.6397, 0.7862], ["Hf", 0.3575, 0.7755, 0.8165], ["O", 0.9595, 0.4783, 0.7389], ["O", 0.1215, 0.2772, 0.7851], ["O", 0.2926, 0.1527, 0.7445], ["O", 0.8205, 0.3539, 0.6873], ["O", 0.518, 0.7822, 0.7884], ["O", 0.9859, 0.493, 0.9657], ["Mg", 0.966, 0.4988, 0.8686], ["O", 0.8074, 0.6377, 0.9642], ["O", 0.1748, 0.8463, 0.633], ["O", 0.816, 0.8498, 0.9134], ["O", 0.6773, 0.2701, 0.9159], ["Hf", 0.6219, 0.1951, 0.8273], ["O", 0.6819, 0.9638, 0.7347], ["O", 0.5118, 0.1616, 0.6831], ["O", 0.3455, 0.1731, 0.6331], ["O", 0.4878, 0.499, 0.9628], ["O", 0.2835, 0.4359, 0.7355], ["Hf", 0.2556, 0.2767, 0.8191], ["Hf", 0.3468, 0.498, 0.6958], ["O", 0.9694, 0.6537, 0.6899], ["Hf", 0.6513, 0.6659, 0.937], ["O", 0.19, 0.8118, 0.7406], ["O", 0.7327, 0.5613, 0.9125], ["Hf", 0.9006, 0.0441, 0.933], ["Mg", 0.5376, 0.0042, 0.7102], ["Mg", 0.4348, 0.239, 0.713], ["O", 0.1101, 0.1302, 0.9151], ["O", 0.5179, 0.6746, 0.6857], ["Mg", 0.9861, 0.836, 0.7133], ["Mg", 0.0563, 0.7643, 0.8289], ["O", 0.8367, 0.1844, 0.6314], ["Hf", 0.8374, 0.0034, 0.7057], ["O", 0.9936, 0.5082, 0.6311], ["Mg", 0.3577, 0.9295, 0.8792], ["O", 0.1731, 0.3488, 0.6327], ["Hf", 0.3049, 0.01, 0.7695], ["Hf", 0.6943, 0.1867, 0.6585], ["O", 0.6541, 0.3277, 0.9669], ["Mg", 0.5081, 0.8221, 0.6567], ["Mg", 0.5121, 0.3499, 0.6552], ["O", 0.3355, 0.1777, 0.9625], ["O", 0.4397, 0.6831, 0.8423], ["Mg", 0.7254, 0.1861, 0.8854], ["O", 0.8591, 0.8531, 0.6845], ["O", 0.2311, 0.4142, 0.9122], ["O", 0.4864, 0.0399, 0.7489], ["O", 0.3401, 0.6782, 0.632], ["O", 0.4066, 0.4586, 0.7964], ["O", 0.0274, 0.0216, 0.6334], ["O", 0.1696, 0.838, 0.9632], ["Mg", 0.9326, 0.1639, 0.8061], ["O", 0.3441, 0.316, 0.6833], ["O", 0.6621, 0.8247, 0.6328], ["Mg", 0.0082, 0.8509, 0.6538], ["O", 0.3857, 0.8608, 0.6844], ["O", 0.4985, 0.9984, 0.964], ["O", 0.547, 0.0597, 0.8618], ["O", 0.6881, 0.0236, 0.6811], ["O", 0.6792, 0.5062, 0.6812], ["O", 0.0534, 0.1605, 0.8393], ["Mg", 0.7775, 0.5315, 0.8248], ["Mg", 0.8484, 0.5228, 0.6547], ["O", 0.4511, 0.984, 0.8019], ["O", 0.3274, 0.1549, 0.8019], ["Mg", 0.1788, 0.0035, 0.9395], ["O", 0.8454, 0.1497, 0.9631], ["O", 0.1666, 0.9258, 0.6869], ["O", 0.5229, 0.631, 0.903], ["O", 0.955, 0.5815, 0.8051], ["O", 0.5161, 0.0149, 0.6328], ["O", 0.6081, 0.3594, 0.8112], ["O", 0.2873, 0.6926, 0.9068], ["Hf", 0.3466, 0.5732, 0.88], ["O", 0.3103, 0.6664, 0.9641], ["Mg", 0.6756, 0.6786, 0.6593], ["Mg", 0.3388, 0.8446, 0.9413], ["Mg", 0.2637, 0.4869, 0.774], ["O", 0.179, 0.5409, 0.688], ["O", 0.8774, 0.6797, 0.746], ["Mg", 0.1629, 0.5173, 0.6456], ["Mg", 0.3436, 0.0021, 0.6568], ["Hf", 0.0399, 0.6378, 0.7674], ["O", 0.8901, 0.159, 0.897], ["Hf", 0.6274, 0.9842, 0.7746], ["O", 0.8423, 0.6807, 0.6328], ["O", 0.9105, 0.6551, 0.8577], ["O", 0.2411, 0.8134, 0.8455]]}, "structure_after_r2scan": {"lattice_angstrom": [[9.228, 5.328, 0.0], [-9.228, 5.328, 0.0], [0.0, 0.0, 45.943]], "sites_fractional": [["Si", 0.9983, 0.5019, 0.5956], ["Si", 0.1689, 0.8337, 0.5971], ["Si", 0.0047, 0.0043, 0.5976], ["Si", 0.1703, 0.3372, 0.5963], ["Si", 0.3375, 0.6705, 0.5963], ["Si", 0.3369, 0.1669, 0.5965], ["Si", 0.5039, 0.5027, 0.5975], ["Si", 0.6684, 0.8326, 0.5977], ["Si", 0.504, 0.0016, 0.5961], ["Si", 0.6684, 0.3346, 0.5955], ["Si", 0.8347, 0.67, 0.5965], ["Si", 0.8374, 0.1695, 0.5962], ["C", 0.1681, 0.6676, 0.5829], ["C", 0.336, 0.0005, 0.5832], ["C", 0.1706, 0.1698, 0.5834], ["C", 0.3371, 0.5027, 0.5831], ["C", 0.5037, 0.836, 0.5829], ["C", 0.5016, 0.3342, 0.5831], ["C", 0.6688, 0.668, 0.5828], ["C", 0.8361, 0.0012, 0.5839], ["C", 0.6694, 0.1686, 0.5826], ["C", 0.8329, 0.5022, 0.5826], ["C", 0.0025, 0.8359, 0.5834], ["C", 0.0029, 0.3361, 0.5827], ["Si", 0.1669, 0.6668, 0.5418], ["Si", 0.3336, 0.9998, 0.5419], ["Si", 0.1673, 0.1672, 0.542], ["Si", 0.3341, 0.5004, 0.542], ["Si", 0.5006, 0.8336, 0.5418], ["Si", 0.5001, 0.3334, 0.5418], ["Si", 0.6669, 0.6669, 0.5419], ["Si", 0.8337, 0.9997, 0.5423], ["Si", 0.6668, 0.1667, 0.5416], ["Si", 0.833, 0.5004, 0.5415], ["Si", 0.0002, 0.8338, 0.5421], ["Si", 0.0007, 0.3338, 0.5417], ["C", 0.1667, 0.5, 0.5281], ["C", 0.3333, 0.8333, 0.5281], ["C", 0.1667, 1.0, 0.5281], ["C", 0.3333, 0.3333, 0.5281], ["C", 0.5, 0.6667, 0.5281], ["C", 0.5, 0.1667, 0.5281], ["C", 0.6667, 0.5, 0.5281], ["C", 0.8333, 0.8333, 0.5281], ["C", 0.6667, 1.0, 0.5281], ["C", 0.8333, 0.3333, 0.5281], ["C", 0.0, 0.6667, 0.5281], ["C", 0.0, 0.1667, 0.5281], ["Si", 0.1667, 0.5, 0.4869], ["Si", 0.3333, 0.8333, 0.4869], ["Si", 0.1667, 1.0, 0.4869], ["Si", 0.3333, 0.3333, 0.4869], ["Si", 0.5, 0.6667, 0.4869], ["Si", 0.5, 0.1667, 0.4869], ["Si", 0.6667, 0.5, 0.4869], ["Si", 0.8333, 0.8333, 0.4869], ["Si", 0.6667, 1.0, 0.4869], ["Si", 0.8333, 0.3333, 0.4869], ["Si", 0.0, 0.6667, 0.4869], ["Si", 0.0, 0.1667, 0.4869], ["C", 0.1667, 0.6667, 0.4731], ["C", 0.3333, 0.0, 0.4731], ["C", 0.1667, 0.1667, 0.4731], ["C", 0.3333, 0.5, 0.4731], ["C", 0.5, 0.8333, 0.4731], ["C", 0.5, 0.3333, 0.4731], ["C", 0.6667, 0.6667, 0.4731], ["C", 0.8333, 0.0, 0.4731], ["C", 0.6667, 0.1667, 0.4731], ["C", 0.8333, 0.5, 0.4731], ["C", 0.0, 0.8333, 0.4731], ["C", 0.0, 0.3333, 0.4731], ["Si", 0.1667, 0.6667, 0.4321], ["Si", 0.3333, 0.0, 0.4321], ["Si", 0.1667, 0.1667, 0.4321], ["Si", 0.3333, 0.5, 0.4321], ["Si", 0.5, 0.8333, 0.4321], ["Si", 0.5, 0.3333, 0.4321], ["Si", 0.6667, 0.6667, 0.4321], ["Si", 0.8333, 0.0, 0.4321], ["Si", 0.6667, 0.1667, 0.4321], ["Si", 0.8333, 0.5, 0.4321], ["Si", 0.0, 0.8333, 0.4321], ["Si", 0.0, 0.3333, 0.4321], ["C", 1.0, 0.5, 0.4185], ["C", 0.1667, 0.8333, 0.4185], ["C", 0.0, 0.0, 0.4185], ["C", 0.1667, 0.3333, 0.4185], ["C", 0.3333, 0.6667, 0.4185], ["C", 0.3333, 0.1667, 0.4185], ["C", 0.5, 0.5, 0.4185], ["C", 0.6667, 0.8333, 0.4185], ["C", 0.5, 1.0, 0.4185], ["C", 0.6667, 0.3333, 0.4185], ["C", 0.8333, 0.6667, 0.4185], ["C", 0.8333, 0.1667, 0.4185], ["Si", 1.0, 0.5, 0.3773], ["Si", 0.1667, 0.8333, 0.3773], ["Si", 0.0, 0.0, 0.3773], ["Si", 0.1667, 0.3333, 0.3773], ["Si", 0.3333, 0.6667, 0.3773], ["Si", 0.3333, 0.1667, 0.3773], ["Si", 0.5, 0.5, 0.3773], ["Si", 0.6667, 0.8333, 0.3773], ["Si", 0.5, 1.0, 0.3773], ["Si", 0.6667, 0.3333, 0.3773], ["Si", 0.8333, 0.6667, 0.3773], ["Si", 0.8333, 0.1667, 0.3773], ["C", 0.1667, 0.6667, 0.3635], ["C", 0.3333, 0.0, 0.3635], ["C", 0.1667, 0.1667, 0.3635], ["C", 0.3333, 0.5, 0.3635], ["C", 0.5, 0.8333, 0.3635], ["C", 0.5, 0.3333, 0.3635], ["C", 0.6667, 0.6667, 0.3635], ["C", 0.8333, 0.0, 0.3635], ["C", 0.6667, 0.1667, 0.3635], ["C", 0.8333, 0.5, 0.3635], ["C", 0.0, 0.8333, 0.3635], ["C", 0.0, 0.3333, 0.3635], ["H", 0.1667, 0.6667, 0.3402], ["H", 0.3333, 0.0, 0.3402], ["H", 0.1667, 0.1667, 0.3402], ["H", 0.3333, 0.5, 0.3402], ["H", 0.5, 0.8333, 0.3402], ["H", 0.5, 0.3333, 0.3402], ["H", 0.6667, 0.6667, 0.3402], ["H", 0.8333, 0.0, 0.3402], ["H", 0.6667, 0.1667, 0.3402], ["H", 0.8333, 0.5, 0.3402], ["H", 0.0, 0.8333, 0.3402], ["H", 0.0, 0.3333, 0.3402], ["Si", 0.9942, 0.4962, 0.0017], ["Si", 0.1632, 0.8306, 0.9989], ["Si", 0.9987, 0.9961, 0.0002], ["Si", 0.1609, 0.335, 0.0006], ["Si", 0.3279, 0.6643, 0.0001], ["Si", 0.3319, 0.1663, 0.9993], ["Si", 0.4953, 0.4972, 0.9996], ["Si", 0.6676, 0.8326, 0.9992], ["Si", 0.4988, 0.9978, 0.9993], ["Si", 0.6621, 0.329, 0.0019], ["Si", 0.8275, 0.6594, 0.9997], ["Si", 0.8326, 0.1612, 0.9985], ["C", 0.1628, 0.6647, 0.0138], ["C", 0.3311, 0.9991, 0.013], ["C", 0.1649, 0.167, 0.0128], ["C", 0.3307, 0.4993, 0.0135], ["C", 0.4984, 0.8305, 0.0125], ["C", 0.4959, 0.3318, 0.0138], ["C", 0.6629, 0.6639, 0.0131], ["C", 0.8326, 0.997, 0.0135], ["C", 0.6662, 0.1628, 0.0133], ["C", 0.8293, 0.4967, 0.0146], ["C", 0.9961, 0.8284, 0.013], ["C", 0.9946, 0.3297, 0.0141], ["Si", 0.1661, 0.6667, 0.0548], ["Si", 0.3329, 0.0001, 0.0543], ["Si", 0.1666, 0.1668, 0.0544], ["Si", 0.3331, 0.5002, 0.0547], ["Si", 0.4999, 0.8327, 0.0543], ["Si", 0.4987, 0.3329, 0.0548], ["Si", 0.6659, 0.6662, 0.0545], ["Si", 0.833, 0.9994, 0.0546], ["Si", 0.6669, 0.1656, 0.0545], ["Si", 0.8328, 0.4997, 0.0552], ["Si", 0.9991, 0.8321, 0.0544], ["Si", 0.9985, 0.3321, 0.0549], ["C", 0.1667, 0.5, 0.0684], ["C", 0.3333, 0.8333, 0.0684], ["C", 0.1667, 1.0, 0.0684], ["C", 0.3333, 0.3333, 0.0684], ["C", 0.5, 0.6667, 0.0684], ["C", 0.5, 0.1667, 0.0684], ["C", 0.6667, 0.5, 0.0684], ["C", 0.8333, 0.8333, 0.0684], ["C", 0.6667, 1.0, 0.0684], ["C", 0.8333, 0.3333, 0.0684], ["C", 0.0, 0.6667, 0.0684], ["C", 0.0, 0.1667, 0.0684], ["Si", 0.1667, 0.5, 0.1096], ["Si", 0.3333, 0.8333, 0.1096], ["Si", 0.1667, 1.0, 0.1096], ["Si", 0.3333, 0.3333, 0.1096], ["Si", 0.5, 0.6667, 0.1096], ["Si", 0.5, 0.1667, 0.1096], ["Si", 0.6667, 0.5, 0.1096], ["Si", 0.8333, 0.8333, 0.1096], ["Si", 0.6667, 1.0, 0.1096], ["Si", 0.8333, 0.3333, 0.1096], ["Si", 0.0, 0.6667, 0.1096], ["Si", 0.0, 0.1667, 0.1096], ["C", 0.1667, 0.6667, 0.1233], ["C", 0.3333, 0.0, 0.1233], ["C", 0.1667, 0.1667, 0.1233], ["C", 0.3333, 0.5, 0.1233], ["C", 0.5, 0.8333, 0.1233], ["C", 0.5, 0.3333, 0.1233], ["C", 0.6667, 0.6667, 0.1233], ["C", 0.8333, 0.0, 0.1233], ["C", 0.6667, 0.1667, 0.1233], ["C", 0.8333, 0.5, 0.1233], ["C", 0.0, 0.8333, 0.1233], ["C", 0.0, 0.3333, 0.1233], ["Si", 0.1667, 0.6667, 0.1644], ["Si", 0.3333, 0.0, 0.1644], ["Si", 0.1667, 0.1667, 0.1644], ["Si", 0.3333, 0.5, 0.1644], ["Si", 0.5, 0.8333, 0.1644], ["Si", 0.5, 0.3333, 0.1644], ["Si", 0.6667, 0.6667, 0.1644], ["Si", 0.8333, 0.0, 0.1644], ["Si", 0.6667, 0.1667, 0.1644], ["Si", 0.8333, 0.5, 0.1644], ["Si", 0.0, 0.8333, 0.1644], ["Si", 0.0, 0.3333, 0.1644], ["C", 1.0, 0.5, 0.178], ["C", 0.1667, 0.8333, 0.178], ["C", 0.0, 0.0, 0.178], ["C", 0.1667, 0.3333, 0.178], ["C", 0.3333, 0.6667, 0.178], ["C", 0.3333, 0.1667, 0.178], ["C", 0.5, 0.5, 0.178], ["C", 0.6667, 0.8333, 0.178], ["C", 0.5, 1.0, 0.178], ["C", 0.6667, 0.3333, 0.178], ["C", 0.8333, 0.6667, 0.178], ["C", 0.8333, 0.1667, 0.178], ["Si", 1.0, 0.5, 0.2192], ["Si", 0.1667, 0.8333, 0.2192], ["Si", 0.0, 0.0, 0.2192], ["Si", 0.1667, 0.3333, 0.2192], ["Si", 0.3333, 0.6667, 0.2192], ["Si", 0.3333, 0.1667, 0.2192], ["Si", 0.5, 0.5, 0.2192], ["Si", 0.6667, 0.8333, 0.2192], ["Si", 0.5, 1.0, 0.2192], ["Si", 0.6667, 0.3333, 0.2192], ["Si", 0.8333, 0.6667, 0.2192], ["Si", 0.8333, 0.1667, 0.2192], ["C", 0.1667, 0.6667, 0.2329], ["C", 0.3333, 0.0, 0.2329], ["C", 0.1667, 0.1667, 0.2329], ["C", 0.3333, 0.5, 0.2329], ["C", 0.5, 0.8333, 0.2329], ["C", 0.5, 0.3333, 0.2329], ["C", 0.6667, 0.6667, 0.2329], ["C", 0.8333, 0.0, 0.2329], ["C", 0.6667, 0.1667, 0.2329], ["C", 0.8333, 0.5, 0.2329], ["C", 0.0, 0.8333, 0.2329], ["C", 0.0, 0.3333, 0.2329], ["H", 0.1667, 0.6667, 0.2562], ["H", 0.3333, 0.0, 0.2562], ["H", 0.1667, 0.1667, 0.2562], ["H", 0.3333, 0.5, 0.2562], ["H", 0.5, 0.8333, 0.2562], ["H", 0.5, 0.3333, 0.2562], ["H", 0.6667, 0.6667, 0.2562], ["H", 0.8333, 0.0, 0.2562], ["H", 0.6667, 0.1667, 0.2562], ["H", 0.8333, 0.5, 0.2562], ["H", 0.0, 0.8333, 0.2562], ["H", 0.0, 0.3333, 0.2562], ["Mg", 0.1219, 0.1813, 0.7424], ["Hf", 0.149, 0.5129, 0.9369], ["O", 0.7823, 0.3125, 0.8525], ["O", 0.9999, 0.1885, 0.7079], ["O", 0.5144, 0.5007, 0.6327], ["O", 0.9511, 0.9499, 0.7393], ["Mg", 0.5496, 0.6326, 0.8113], ["O", 0.6844, 0.8339, 0.963], ["O", 0.7427, 0.1447, 0.8003], ["O", 0.8103, 0.9506, 0.7886], ["O", 0.98, 0.4873, 0.9115], ["O", 0.3079, 0.3485, 0.8595], ["Mg", 0.5016, 0.3437, 0.7778], ["Mg", 0.5045, 0.152, 0.9404], ["Mg", 0.2983, 0.3225, 0.9428], ["O", 0.3332, 0.9892, 0.9157], ["O", 0.0091, 0.9947, 0.9645], ["O", 0.1164, 0.4336, 0.8642], ["Hf", 0.1813, 0.7418, 0.6985], ["Hf", 0.0896, 0.2408, 0.8798], ["O", 0.1602, 0.3544, 0.965], ["Hf", 0.7696, 0.4723, 0.7163], ["O", 0.6708, 0.3335, 0.6323], ["Mg", 0.8307, 0.7089, 0.8865], ["O", 0.0756, 0.8465, 0.7895], ["O", 0.5865, 0.3618, 0.7389], ["Hf", 0.803, 0.4461, 0.9361], ["Mg", 0.9895, 0.365, 0.7065], ["Hf", 0.8778, 0.8163, 0.7765], ["O", 0.7419, 0.6643, 0.8048], ["Mg", 0.1838, 0.1877, 0.6516], ["O", 0.2118, 0.6198, 0.7859], ["Hf", 0.3509, 0.7555, 0.816], ["O", 0.9462, 0.4536, 0.7395], ["O", 0.1144, 0.2571, 0.7852], ["O", 0.2743, 0.1231, 0.7429], ["O", 0.812, 0.3389, 0.6873], ["O", 0.5117, 0.7628, 0.7878], ["O", 0.9856, 0.4899, 0.9657], ["Mg", 0.9626, 0.4828, 0.8688], ["O", 0.8068, 0.6337, 0.9641], ["O", 0.1709, 0.8404, 0.6327], ["O", 0.814, 0.8407, 0.913], ["O", 0.6743, 0.2633, 0.9156], ["Hf", 0.6165, 0.1742, 0.8281], ["O", 0.6772, 0.9524, 0.7347], ["O", 0.5044, 0.1493, 0.6831], ["O", 0.3417, 0.1663, 0.633], ["O", 0.4869, 0.496, 0.9631], ["O", 0.2797, 0.4209, 0.7353], ["Hf", 0.2499, 0.2591, 0.8193], ["Hf", 0.3407, 0.486, 0.6959], ["O", 0.9625, 0.6369, 0.6908], ["Hf", 0.6517, 0.6597, 0.9373], ["O", 0.1822, 0.7905, 0.7409], ["O", 0.7303, 0.5524, 0.9126], ["Hf", 0.895, 0.0337, 0.9337], ["Mg", 0.5326, 0.9931, 0.7102], ["Mg", 0.4226, 0.2221, 0.7129], ["O", 0.106, 0.1194, 0.915], ["O", 0.5118, 0.6631, 0.6861], ["Mg", 0.974, 0.8159, 0.713], ["Mg", 0.05, 0.7445, 0.8288], ["O", 0.8336, 0.1783, 0.6315], ["Hf", 0.8299, 0.9882, 0.7052], ["O", 0.9913, 0.5031, 0.6313], ["Mg", 0.3511, 0.9019, 0.8803], ["O", 0.1709, 0.3427, 0.6326], ["Hf", 0.2966, 0.9911, 0.769], ["Hf", 0.6875, 0.1745, 0.658], ["O", 0.6523, 0.3236, 0.9667], ["Mg", 0.5029, 0.8124, 0.6565], ["Mg", 0.5071, 0.3411, 0.6551], ["O", 0.3339, 0.1737, 0.9625], ["O", 0.435, 0.6671, 0.8421], ["Mg", 0.7196, 0.1718, 0.8861], ["O", 0.8504, 0.8378, 0.684], ["O", 0.2256, 0.4041, 0.9123], ["O", 0.4793, 0.0233, 0.7492], ["O", 0.3359, 0.6717, 0.6319], ["O", 0.3998, 0.4416, 0.7968], ["O", 0.0234, 0.0147, 0.6333], ["O", 0.1678, 0.8345, 0.9634], ["Mg", 0.9267, 0.142, 0.8065], ["O", 0.3372, 0.3045, 0.6832], ["O", 0.6581, 0.8177, 0.6328], ["Mg", 0.0033, 0.8432, 0.6532], ["O", 0.3791, 0.849, 0.6845], ["O", 0.4956, 0.9945, 0.964], ["O", 0.542, 0.0389, 0.8626], ["O", 0.682, 0.0113, 0.6809], ["O", 0.673, 0.4947, 0.6816], ["O", 0.0487, 0.1409, 0.8398], ["Mg", 0.7715, 0.5103, 0.8255], ["Mg", 0.8429, 0.5126, 0.6548], ["O", 0.4455, 0.9646, 0.8023], ["O", 0.3227, 0.1405, 0.8006], ["Mg", 0.1771, 0.9988, 0.9395], ["O", 0.8447, 0.1473, 0.963], ["O", 0.1572, 0.9111, 0.687], ["O", 0.5171, 0.6163, 0.9035], ["O", 0.9481, 0.5612, 0.8052], ["O", 0.5109, 0.0071, 0.6326], ["O", 0.6011, 0.3378, 0.8123], ["O", 0.2865, 0.6866, 0.906], ["Hf", 0.3428, 0.5594, 0.8802], ["O", 0.309, 0.6622, 0.9639], ["Mg", 0.6704, 0.6689, 0.6589], ["Mg", 0.3349, 0.8396, 0.942], ["Mg", 0.2561, 0.4663, 0.774], ["O", 0.173, 0.5285, 0.6884], ["O", 0.8664, 0.6592, 0.746], ["Mg", 0.1597, 0.5098, 0.6456], ["Mg", 0.338, 0.9922, 0.6565], ["Hf", 0.0301, 0.6146, 0.7673], ["O", 0.8852, 0.1466, 0.8971], ["Hf", 0.6213, 0.9661, 0.7749], ["O", 0.8385, 0.6723, 0.6328], ["O", 0.9053, 0.6387, 0.8579], ["O", 0.2347, 0.7916, 0.8453]]}, "definitions": "The barrier for holes is the channel's valence edge less the insulator's, and that for electrons is the insulator's conduction edge less the channel's. By our own rule, the glass's valence edge passes over one filled level for every 20 anions, which in oxides usually puts it 0.2 to 0.7 eV under the highest, and with nitrogen can put it further. Its conduction edge passes over up to as many empty levels that are spread over fewer than ten atoms.", "notes_on_the_results": {"known_limit": "Against 12 measured cases on GaN and SiC, ten of this method's conduction edges were within about 0.8 eV, as often high as low. MgO's was about 3 eV too low, and that of an oxide of Al and Ti 1.5 eV too high. So a change in the barrier for electrons between insulators was no better than predicting none. "}, "run_times": ["r²SCAN and HSE06 on the channel's crystal (8 atoms): 8 s on 16 vCPUs (Intel Xeon).", "melt, quench and vibrations of the glass with PET-MAD, 6 runs (113 atoms): 3,678 to 3,972 s each on 4 vCPUs (AMD EPYC).", "r²SCAN relaxation of the glass in the DFT code, 6 runs (113 atoms): 161 to 482 s each on 16 vCPUs (AMD EPYC, Intel Xeon).", "levels of the glass in the DFT code, once with HSE06 and twice with dielectric-dependent PBE0, 6 runs (113 atoms): 420 to 601 s each on 16 vCPUs (AMD EPYC).", "melt and quench of the insulator on the channel with PET-MAD, 10 runs (288 atoms): 984 to 3,039 s each on 16 vCPUs (AMD EPYC).", "r²SCAN relaxation of the stack in the DFT code, 10 runs (384 atoms): 205 to 358 s each on 16 vCPUs (AMD EPYC, Intel Xeon)."]}